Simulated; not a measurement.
{"material": "I4/mmm Y₂BiO₂(101) on Pm-3m TbZn(110)", "family": "joints between two conductors", "design": {"substrate": "TbZn", "film": "Y2BiO2", "fit": 1}, "method": "One abrupt interface between two stoichiometric slabs in vacuum, at 0 K, with the film strained to the substrate. Indices are on the axes of each space group's standard setting. Each crystal was relaxed beforehand in r²SCAN+rVV10 in VASP. The learned potential PET-MAD ranked its faces and endings, and with D3 chose the arrangement, and but for magnetic metals and some other magnets set the film's thinning and inner displacements and each slab's far face, which DFT holds as they are. r²SCAN+rVV10 in our DFT code (PAW, 480 eV, dipole correction) relaxed up to 6 Å on each side of the interface, and the same atoms of each slab alone, for up to three pairs of endings. The values are those of the pair with the highest work of separation less the cost of its two cuts, which is the potential's less what the bare slabs gain in DFT.", "check_against_measurements": {"summary": "The works were compared with published values for 30 pairs. The 6 pairs of solid elements, whose values rest on estimated surface energies, were 0.27 J/m² off (root mean square), but the 24 of a metal on a carbide, nitride or boride, mostly measured as liquid drops and then raised by 28% (the median by which the solid metals' calculated surface energies exceed their liquids' measured surface tensions), were 1.3 J/m² too high on average, and their differences hardly beat predicting none (1.15 against 1.26 J/m²). The work functions of 41 faces, nearly all of elements, were 0.31 eV off, and 0.11 eV too low on average. Works between other compounds, and the distance, are unchecked. About a fifth of the library was added after this comparison: most of its magnets, ordered alloys and semimetals, every crystal of over 24 atoms, and those with Pr, Nd or a noble gas.", "properties": {"work of separation": {"bar": "missed, with an error in a change of 1.18 J/m², against a bar of 0.45 and 1.44 for predicting no change", "least_change_taken_as_resolved": "1.45 J/m²"}, "contact potential": {"bar": "missed, with an error in a change of 0.41 eV, against a bar of 0.30 and 0.82 for predicting no change", "least_change_taken_as_resolved": "0.45 eV"}}}, "known_limit": "Where our DFT code holds a lanthanide's 4f shell in the core, it uses pslibrary's PAW files with an added f projector. That projector was set by agreement with VASP, so a repeat in VASP isn't wholly independent.", "warnings": ["The 4f electrons of Tb are held in the core, as for a trivalent atom, by pslibrary's PAW files with an added f projector that was set by agreement with VASP.", "Nothing tests how far the two crystals would react in time, or whether this interface could be grown. Other faces, endings or oxygen contents can give very different values."], "caution": "Some of these results are doubtful; see the notes after them.", "substrate": {"formula": "TbZn", "space_group": "Pm-3m", "lattice_lengths_A": [3.546, 3.546, 3.546], "face": "(110)", "cells_in_the_ending": 1, "outer_planes_before_relaxing": "TbZn, TbZn at 2.5 Å", "on_the_relaxed_bare_face": "each element's outermost atom lies at a depth of 0.0 Å for Tb and 0.1 Å for Zn", "bare_work_function_eV": 3.67}, "film": {"formula": "Y2BiO2", "space_group": "I4/mmm", "lattice_lengths_A": [3.855, 3.855, 13.401], "face": "(101)", "cells_in_the_ending": 1, "outer_planes_before_relaxing": "Bi, O at 0.9 Å, Y at 1.2 Å, Y at 2.5 Å", "on_the_relaxed_bare_face": "each element's outermost atom lies at a depth of 0.0 Å for Bi, 0.1 Å for O and 0.4 Å for Y", "note": "The lattice lengths are the unstrained crystal's, and the bare levels the strained film's.", "bare_work_function_eV": 3.7}, "fit": "4 cells of Y₂BiO₂(101) on 6 of TbZn(110), with [11-1] along [001], in 106.7 Å² and 140 atoms; the film is strained by +1.9% and −2.6% in the plane and +0.1% along its normal", "values": {"work_of_separation_J_per_m2": 1.77, "shortest_distance_across_A": 2.12, "contact_potential_eV": 0.03}, "standard_errors": {}, "definitions": {"work_of_separation_J_per_m2": "The energy to part the interface into two relaxed slabs, with the film still strained.", "shortest_distance_across_A": "The shortest distance between an atom of the substrate and one of the film.", "contact_potential_eV": "The film's work function less the substrate's, on the bare faces that join."}, "search": ["the learned potential PET-MAD, with D3's dispersion, relaxed 30 placings of 3 pairs of endings, and has a work of separation of 1.83 J/m² for this one", "TbZn ends, before relaxing and in one cell of its face, in TbZn, TbZn at 2.5 Å", "Y₂BiO₂ ends, before relaxing and in one cell of its face, in Bi, O at 0.9 Å, Y at 1.2 Å, Y at 2.5 Å", "the potential has no spin, and was given Y in place of Tb"], "other_endings": ["in the same DFT with Y₂BiO₂ ending in Y, O at 0.3 Å, Bi at 1.2 Å, O at 2.2 Å, which ranks 0.46 J/m² behind: contact potential −1.12 eV and work of separation 1.40 J/m², with a bare work function of 2.55 eV for Y₂BiO₂ and O–Tb nearest across (its joined cell's furthest atom, of O, moved 1.63 Å; less sure, for a rearranged joined cell)", "in the same DFT with Y₂BiO₂ ending in O, Y at 0.3 Å, Y at 1.5 Å, O at 1.9 Å, which ranks 0.54 J/m² behind: contact potential −1.51 eV and work of separation 1.23 J/m², with a bare work function of 2.17 eV for Y₂BiO₂ and O–Tb nearest across (its joined cell's furthest atom, of O, moved 1.99 Å; less sure, for a rearranged joined cell and the start of a reaction or of mixing)"], "bonding": "shortest distance across 2.12 Å (O–Zn, the film's atom first); contacts within 1.17 times their covalent radii and 0.7 Å of both atoms' shortest: O–Zn 0.9 per nm² at 2.12 Å, O–Tb 2.8 per nm² at 2.18–2.21 Å, Bi–Zn 4.7 per nm² at 2.72–3.10 Å, Bi–Tb 3.7 per nm² at 3.02–3.35 Å, Y–Zn 1.9 per nm² at 3.45–3.51 Å", "structure": {"cell_A": [[-7.092, 0.0, 0.0], [-3.546, -15.045, 0.0], [0.0, 0.0, 40.32]], "symbols": "Tb Zn Tb Zn Tb Zn Tb Zn Tb Zn Tb Zn Tb Zn Tb Zn Tb Zn Tb Zn Tb Zn Tb Zn Tb Zn Tb Zn Tb Zn Tb Zn Tb Zn Tb Zn Tb Zn Tb Zn Tb Zn Tb Zn Tb Zn Tb Zn Tb Zn Tb Zn Tb Zn Tb Zn Tb Zn Tb Zn O Y Y O Bi O Y Y O Bi O Y Y O Bi O Y Y O Bi O Y Y O Bi O Y Y O Bi O Y Y O Bi O Y Y O Bi O Y Y O Bi O Y Y O Bi O Y Y O Bi O Y Y O Bi O Y Y O Bi O Y Y O Bi O Y Y O Bi O Y Y O Bi", "substrate_atoms": 60, "positions_from_the_learned_potential_A": [[-7.1, -10.04, 7.12], [-5.32, -7.53, 7.18], [-7.09, -7.53, 9.62], [-5.32, -10.03, 9.57], [-7.09, -10.03, 12.12], [-5.32, -7.52, 12.12], [-7.1, -7.38, 14.95], [-5.5, -10.04, 14.83], [-7.99, -10.59, 17.04], [-4.82, -6.98, 16.92], [-7.1, -5.02, 7.12], [-5.32, -2.51, 7.18], [-7.09, -2.51, 9.62], [-5.32, -5.02, 9.57], [-7.09, -5.02, 12.12], [-5.32, -2.51, 12.12], [-7.09, -2.67, 14.81], [-5.08, -4.98, 14.94], [-6.25, -4.77, 18.01], [-4.8, -2.54, 16.95], [-3.55, -10.04, 7.12], [-1.78, -7.53, 7.18], [-3.54, -7.53, 9.62], [-8.86, -10.03, 9.57], [-3.55, -10.03, 12.12], [-8.87, -7.52, 12.12], [-3.59, -7.63, 14.46], [-8.82, -9.89, 14.45], [-4.61, -9.68, 17.91], [-2.37, -8.0, 16.93], [-3.55, -5.02, 7.12], [-1.78, -2.51, 7.18], [-3.54, -2.51, 9.62], [-1.77, -5.02, 9.57], [-3.55, -5.02, 12.12], [-1.77, -2.51, 12.12], [-3.5, -2.35, 14.48], [-1.78, -5.05, 14.35], [-2.78, -4.96, 16.93], [-2.28, -2.0, 17.05], [-3.55, -0.01, 7.12], [-5.32, -12.54, 7.18], [-7.09, -12.54, 9.62], [-1.77, -0.0, 9.57], [-3.55, 0.0, 12.12], [-5.32, -12.54, 12.12], [-6.96, -12.61, 14.41], [-5.02, -15.02, 15.06], [-7.53, -14.49, 16.99], [-5.4, -12.46, 16.95], [-0.0, -0.01, 7.12], [-8.87, -12.54, 7.18], [-3.54, -12.54, 9.62], [-5.32, -0.0, 9.57], [0.0, 0.0, 12.12], [-8.87, -12.54, 12.12], [-3.35, -12.44, 14.97], [-5.61, -0.11, 14.67], [-6.88, -0.85, 18.06], [-3.01, -12.65, 18.06], [-8.34, -7.79, 33.2], [-8.81, -9.88, 32.75], [-5.92, -11.18, 31.55], [-7.35, -9.53, 31.29], [-3.83, -8.56, 30.63], [-6.41, -11.29, 29.43], [-7.88, -9.65, 29.05], [-4.8, -10.88, 27.88], [-6.27, -9.26, 27.59], [-2.7, -8.26, 26.66], [-5.32, -11.01, 25.73], [-6.79, -9.39, 25.44], [-3.73, -10.6, 24.23], [-5.25, -8.99, 23.82], [-8.76, -7.74, 22.68], [-4.17, -10.71, 22.04], [-5.7, -9.16, 21.66], [-2.53, -10.39, 20.63], [-4.11, -8.91, 19.93], [-7.28, -7.72, 18.49], [-7.46, -11.55, 33.2], [-7.92, -13.64, 32.75], [-5.03, -14.94, 31.55], [-6.46, -13.29, 31.29], [-2.94, -12.32, 30.63], [-1.98, -0.0, 29.43], [-7.0, -13.41, 29.05], [-3.91, -14.65, 27.88], [-5.38, -13.03, 27.59], [-8.9, -12.02, 26.66], [-4.44, -14.77, 25.73], [-5.91, -13.15, 25.44], [-9.92, -14.39, 24.25], [-4.29, -12.74, 23.92], [-7.77, -11.66, 22.93], [-10.4, -14.5, 22.09], [-4.73, -12.85, 21.76], [-8.81, -14.05, 20.66], [-3.12, -12.44, 20.22], [-6.68, -11.76, 19.49], [-3.02, -0.27, 33.2], [-3.49, -2.36, 32.75], [-7.69, -3.66, 31.55], [-2.03, -2.01, 31.29], [-5.6, -1.04, 30.63], [-1.09, -3.76, 29.43], [-2.56, -2.13, 29.05], [-6.57, -3.36, 27.88], [-0.95, -1.74, 27.59], [-4.47, -0.74, 26.66], [-7.1, -3.49, 25.73], [-1.47, -1.87, 25.44], [-5.5, -3.12, 24.18], [-6.98, -1.49, 23.9], [-3.37, -0.61, 22.89], [-6.0, -3.2, 21.96], [-0.39, -1.55, 21.75], [-4.55, -2.74, 20.38], [-6.0, -1.08, 20.06], [-2.41, -0.12, 19.51], [-2.14, -4.03, 33.2], [-2.6, -6.12, 32.75], [-6.8, -7.42, 31.55], [-8.24, -5.77, 31.29], [-4.72, -4.8, 30.63], [-7.3, -7.53, 29.43], [-1.68, -5.89, 29.05], [-5.69, -7.12, 27.88], [-7.16, -5.5, 27.59], [-3.58, -4.5, 26.66], [-6.21, -7.25, 25.73], [-7.68, -5.63, 25.44], [-4.65, -6.88, 24.13], [-6.1, -5.25, 23.82], [-2.51, -4.47, 22.76], [-5.17, -7.01, 21.81], [-6.62, -5.32, 21.67], [-3.73, -6.67, 20.22], [-5.18, -4.9, 19.92], [-1.62, -3.63, 19.47]], "relaxed_positions_A": [[-7.1, -10.04, 7.12], [-5.32, -7.53, 7.18], [-7.09, -7.53, 9.62], [-5.32, -10.03, 9.57], [-7.09, -10.03, 12.12], [-5.32, -7.52, 12.12], [-7.07, -7.39, 15.02], [-5.5, -10.04, 14.87], [-8.03, -10.61, 17.06], [-4.81, -7.0, 16.92], [-7.1, -5.02, 7.12], [-5.32, -2.51, 7.18], [-7.09, -2.51, 9.62], [-5.32, -5.02, 9.57], [-7.09, -5.02, 12.12], [-5.32, -2.51, 12.12], [-7.11, -2.67, 14.85], [-5.05, -4.96, 15.01], [-6.23, -4.77, 18.05], [-4.8, -2.55, 16.97], [-3.55, -10.04, 7.12], [-1.78, -7.53, 7.18], [-3.54, -7.53, 9.62], [-8.86, -10.03, 9.57], [-3.55, -10.03, 12.12], [-8.87, -7.52, 12.12], [-3.57, -7.66, 14.44], [-8.77, -9.88, 14.46], [-4.62, -9.64, 17.96], [-2.34, -8.0, 16.93], [-3.55, -5.02, 7.12], [-1.78, -2.51, 7.18], [-3.54, -2.51, 9.62], [-1.77, -5.02, 9.57], [-3.55, -5.02, 12.12], [-1.77, -2.51, 12.12], [-3.48, -2.36, 14.5], [-1.79, -5.08, 14.4], [-2.77, -4.99, 17.0], [-2.27, -2.05, 17.1], [-3.55, -0.01, 7.12], [-5.32, -12.54, 7.18], [-7.09, -12.54, 9.62], [-1.77, -0.0, 9.57], [-3.55, 0.0, 12.12], [-5.32, -12.54, 12.12], [-6.95, -12.62, 14.47], [-5.03, -15.02, 15.12], [-7.46, -14.48, 17.01], [-5.37, -12.39, 16.98], [-0.0, -0.01, 7.12], [-8.87, -12.54, 7.18], [-3.54, -12.54, 9.62], [-5.32, -0.0, 9.57], [0.0, 0.0, 12.12], [-8.87, -12.54, 12.12], [-3.33, -12.48, 15.02], [-5.59, -0.16, 14.71], [-6.83, -0.85, 18.11], [-3.03, -12.69, 18.12], [-8.34, -7.78, 33.24], [-8.8, -9.88, 32.79], [-5.91, -11.17, 31.59], [-7.34, -9.53, 31.33], [-3.82, -8.55, 30.67], [-6.41, -11.28, 29.47], [-7.88, -9.65, 29.09], [-4.8, -10.88, 27.92], [-6.27, -9.26, 27.63], [-2.69, -8.26, 26.7], [-5.32, -11.01, 25.77], [-6.79, -9.39, 25.48], [-3.74, -10.61, 24.27], [-5.25, -8.98, 23.86], [-8.76, -7.72, 22.72], [-4.17, -10.71, 22.08], [-5.7, -9.17, 21.7], [-2.54, -10.38, 20.67], [-4.11, -8.9, 19.98], [-7.28, -7.72, 18.58], [-7.45, -11.55, 33.24], [-7.92, -13.64, 32.79], [-5.03, -14.93, 31.59], [-6.46, -13.29, 31.33], [-2.94, -12.31, 30.67], [-1.97, 0.0, 29.47], [-6.99, -13.41, 29.09], [-3.91, -14.64, 27.92], [-5.38, -13.02, 27.63], [-8.9, -12.02, 26.7], [-4.43, -14.77, 25.77], [-5.9, -13.15, 25.48], [-9.92, -14.38, 24.3], [-4.31, -12.74, 23.95], [-7.8, -11.55, 23.02], [-10.37, -14.47, 22.12], [-4.73, -12.85, 21.78], [-8.76, -14.03, 20.71], [-3.11, -12.45, 20.22], [-6.65, -11.75, 19.49], [-3.02, -0.26, 33.24], [-3.48, -2.35, 32.79], [-7.69, -3.65, 31.59], [-2.03, -2.0, 31.33], [-5.6, -1.03, 30.67], [-1.09, -3.76, 29.47], [-2.56, -2.12, 29.09], [-6.57, -3.36, 27.92], [-0.95, -1.74, 27.63], [-4.46, -0.73, 26.7], [-7.09, -3.48, 25.77], [-1.47, -1.87, 25.48], [-5.51, -3.12, 24.22], [-6.98, -1.48, 23.94], [-3.38, -0.67, 22.98], [-5.98, -3.18, 22.0], [-0.36, -1.52, 21.79], [-4.53, -2.73, 20.4], [-5.97, -1.05, 20.1], [-2.38, -0.15, 19.55], [-2.13, -4.02, 33.24], [-2.6, -6.12, 32.79], [-6.8, -7.41, 31.59], [-8.23, -5.77, 31.33], [-4.71, -4.79, 30.67], [-7.29, -7.52, 29.47], [-1.67, -5.88, 29.09], [-5.68, -7.12, 27.92], [-7.15, -5.5, 27.63], [-3.58, -4.49, 26.7], [-6.2, -7.24, 25.77], [-7.67, -5.63, 25.48], [-4.66, -6.89, 24.17], [-6.1, -5.24, 23.87], [-2.51, -4.54, 22.83], [-5.18, -7.01, 21.86], [-6.59, -5.3, 21.71], [-3.75, -6.68, 20.26], [-5.16, -4.9, 19.95], [-1.61, -3.66, 19.54]], "largest_force_eV_per_A": 0.064}, "notes_on_the_results": {"warnings": ["The joined cell has rearranged, moving an atom of Zn in TbZn by 1.6 Å, and another search could end elsewhere.", "The crystals have begun to react or mix, and the values include that. These atoms have lost at least half of their shortest bonds to their own crystal, and are bonded to the other: 1 Tb of TbZn (from Zn to O).", "In the joined cell, through much of the slab of TbZn, some distances between neighbours have changed by about 0.4 Å beyond any strain, so it may no longer have the structure that is named."]}, "run_times": ["structure search with the learned potential PET-MAD and D3 (140 atoms): 229 s on 16 vCPUs (AMD EPYC).", "r²SCAN+rVV10 relaxation of a slab in our DFT code, 7 runs (60 to 140 atoms): 128 to 1,163 s each on 16 vCPUs (AMD EPYC, Intel Xeon).", "r²SCAN+rVV10 single point of a slab in our DFT code, 7 runs (60 to 140 atoms): 129 to 784 s each on 16 vCPUs (Intel Xeon)."]}